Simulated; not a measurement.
{"series": "Capture at the levels of Pd_Mg in rock-salt MgO", "what_changes": "the charge", "about": "These values are gathered from the members' own records, and the series may have further members that aren't given here. A pair of members is compared in the methods that have both. The methods disagree on it if two put it in opposite orders, each by more than any stated margin, and it's otherwise too close to tell if one is within that margin. Signs are counted likewise. A percentage is null where the mean size is within the margin. Agreement between methods doesn't show that they're right.", "quantities": [{"quantity": "the level above the valence band, in eV", "methods_and_checks": ["DFT, in supercells of 120 to 224 sites, with the screened hybrid HSE06, r²SCAN with 1/ε∞ of exact exchange (DD-r²SCAN), the middle-range hybrid HISS and plain r²SCAN. Each has its own band edges and its own curves, along the line between the two charges' minima. A small v is a vacancy. HSE06's levels passed their lab check, missing 55 measured ones, mostly in Si, Ge and GaN, by 0.13 eV on average (10% of the gap), while HISS's and r²SCAN's failed it. HSE06's differences within a host missed by 0.14 eV, nearly their own mean size, its only three in oxides were about 0.4 eV too shallow, and no gate oxide or silicon nitride was checked."], "members": [{"member": "(+2/+1)", "note": "Its own record has further notes.", "HSE06": 1.73, "DD-r²SCAN": 2.51, "HISS": 2.11}, {"member": "(+1/0)", "HSE06": 2.24, "DD-r²SCAN": 2.9, "HISS": 2.61}, {"member": "(0/-1)", "HSE06": 4.25, "DD-r²SCAN": 5.46, "HISS": 4.88, "r²SCAN": 3.68}, {"member": "(-1/-2)", "HSE06": 5.82, "DD-r²SCAN": 7.18, "HISS": 6.72, "r²SCAN": 5.07}]}, {"quantity": "the mean of the two charges' relaxation energies, in eV", "methods_and_checks": ["DFT, in supercells of 120 to 224 sites, with the screened hybrid HSE06, r²SCAN with 1/ε∞ of exact exchange (DD-r²SCAN), the middle-range hybrid HISS and plain r²SCAN. Each has its own band edges and its own curves, along the line between the two charges' minima. A small v is a vacancy. These missed their lab check: 20 in HSE06, mostly in GaN, were too large by 0.17 eV on average (53% of their mean), as an offset and not a factor, though changes within a host were good to 28%."], "members": [{"member": "(+2/+1)", "note": "Its own record has further notes.", "HSE06": 1.48, "DD-r²SCAN": 1.6, "r²SCAN": 1.32}, {"member": "(+1/0)", "HSE06": 1.48, "DD-r²SCAN": 1.6, "HISS": 1.63, "r²SCAN": 1.32}, {"member": "(0/-1)", "HSE06": 1.36, "DD-r²SCAN": 1.45, "HISS": 1.46, "r²SCAN": 1.3}, {"member": "(-1/-2)", "HSE06": 1.41, "DD-r²SCAN": 1.49, "HISS": 1.47, "r²SCAN": 1.39}]}, {"quantity": "the classical barrier to capturing an electron, in eV, where the level is in the gap and the curves give one under 2.5", "methods_and_checks": ["DFT, in supercells of 120 to 224 sites, with the screened hybrid HSE06, r²SCAN with 1/ε∞ of exact exchange (DD-r²SCAN), the middle-range hybrid HISS and plain r²SCAN. Each has its own band edges and its own curves, along the line between the two charges' minima. A small v is a vacancy. These missed their lab check: half of 16 in HSE06 were 0.12 to 2.3 eV where the measured activation energy is under 0.09, so a high one doesn't show that the real capture is slow."], "members": [{"member": "(+2/+1)", "note": "Its own record has further notes. HSE06's and r²SCAN's rest on an extended curve."}, {"member": "(+1/0)"}, {"member": "(0/-1)", "note": "HSE06's, DD-r²SCAN's, HISS's and r²SCAN's rest on an extended curve."}, {"member": "(-1/-2)", "HSE06": 0.09, "DD-r²SCAN": 0.0, "HISS": 0.02}]}, {"quantity": "the classical barrier to capturing a hole, in eV, where the level is in the gap and the curves give one under 2.5", "methods_and_checks": ["DFT, in supercells of 120 to 224 sites, with the screened hybrid HSE06, r²SCAN with 1/ε∞ of exact exchange (DD-r²SCAN), the middle-range hybrid HISS and plain r²SCAN. Each has its own band edges and its own curves, along the line between the two charges' minima. A small v is a vacancy. These missed their lab check: half of 16 in HSE06 were 0.12 to 2.3 eV where the measured activation energy is under 0.09, so a high one doesn't show that the real capture is slow."], "members": [{"member": "(+2/+1)", "note": "Its own record has further notes.", "HSE06": 0.02, "HISS": 0.06, "r²SCAN": 0.0}, {"member": "(+1/0)", "note": "HSE06's, DD-r²SCAN's, HISS's and r²SCAN's rest on an extended curve.", "r²SCAN": 0.03}, {"member": "(0/-1)"}, {"member": "(-1/-2)", "note": "HSE06's is over 2.5."}]}]}